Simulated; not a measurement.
{"formula": "La3ScMg4", "space_group": "P4/mmm", "property": "magnetic ground state among collinear orders", "method": {"name": "r²SCAN", "program": "dft", "known_error": "On metals with no moment on V to Ni or in an f shell in our tests, it told rightly whether a magnet has a net moment or is an antiferromagnet in 4 of 7, gave moments to 7 of 18 that have no magnetic order, and made weak magnets' moments several times too large. Its competing phases and elements may have used any of our builds. Put on one zero, their energies agreed within 0.13 meV per atom in nine of ten, but about one magnetic run in fifty ended in another state."}, "notes": ["The moments are spins alone, and a site's is that within a sphere whose radius is about 0.4 of its atom's shortest bond.", "A label such as La1 counts that element's sites, in the structure's order.", "The polarisation is averaged over about 0.1 eV."], "caution": "Some of these results are doubtful; see the notes after them.", "structure": {"cell": {"a": 3.85, "c": 15.857}, "sites": [["La", "1a", 0, 0, 0], ["La", "2g", 0, 0, 0.2634], ["Sc", "1b", 0, 0, 0.5], ["Mg", "2h", 0.5, 0.5, 0.1307], ["Mg", "2h", 0.5, 0.5, 0.3972]], "relaxed_in": "r²SCAN", "starting_structure": "a calculated one from the Alexandria database"}, "values": {"magnetic_order": "ferrimagnetic", "kind_of_order_is_decided_in_this_method": false, "net_moment_μB_per_formula_unit": 0.56, "magnetisation_T": 0.028, "site_moments_μB": {"La1": -0.13, "La2": 0.17, "Sc": 0.04}, "spin_polarisation_at_fermi_level_percent": 9, "list_of_orders": [{"order": "parallel spins on La2 with La1 opposed", "energy_meV_per_magnetic_atom": 0}, {"order": "spins opposed in half of the Sc–Sc pairs at 3.85 Å (0.1 μB on La and 0.2 μB on Sc)", "energy_meV_per_magnetic_atom": 0.0}, {"order": "parallel spins (0.1 μB on La and 0.2 μB on Sc)", "energy_meV_per_magnetic_atom": 3.1}, {"order": "no moments", "energy_meV_per_magnetic_atom": 5.3}]}, "ground_state": {"method": "r²SCAN", "program": "dft", "energy_above_hull_meV_per_atom": 36}, "notes_on_the_results": {"notes": ["By their coarse meshes of k-points, the list's energies can be several meV off.", "The magnetic order is undecided, since the lowest states are too close to rank with confidence. One of them has opposed spins and no net moment, and the values are for another. Spins are parallel out to 3.85 Å, and opposed in all of the La1–La2 pairs at 4.18 Å and in none of the La1–La1 pairs at 5.44 Å. DFT often gives a metal weak moments that the real one lacks, so this one's may not be real.", "No state is clearly lower than this one, of those found from 13 collinear starts. The list's distances and energies, per La, are from rougher runs with fewer k-points, on the structure relaxed from parallel spins. With the full k-points, and relaxed only where that promised a gain, the best other state lies 0.1 meV per La lower. That is so slight that the state that parallel spins led to is shown by convention."]}}